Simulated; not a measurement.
{"material": "Mo in Ag", "family": "solutes and stacking faults in silver and gold", "design": {"metal": "Ag", "solute": "Mo"}, "subject": "A solute's effect on the intrinsic stacking fault of an fcc metal", "method": "The DFT code: r²SCAN with PAW at 420 eV and Gaussian smearing of 0.2 eV, extrapolated to none. Periodic stacks of six close-packed layers of four atoms, with and without an intrinsic fault, have their atoms relaxed in a fixed cell, on a mesh of 15×15×5 k-points, or 17×17×6 in Cu. A solute's volume comes from the stress in a cube of 108 atoms, which the learned potential PET-OMat relaxes first. It has 6×6×6 k-points, or 3×3×3 where a solute off centre leaves too little symmetry, which moved three solutes' volumes by 0.3 to 0.8 Å³. Solutes from Ti to Co, Nb to Ru and Ta to Os are given a starting spin. If PET-OMat finds that a rattle lowers any stack with the solute, all four start from its rattled minima. Those stacks, and the ones with spin in Ag or Au, have 11×11×4 k-points, or 13×13×5 in Cu.", "check_against_measurements": {"summary": "Six pure metals' faults were compared with the medians of electron microscopy's values (among them Cockayne 1971, Stobbs 1971, Jenkins 1972, Carter 1977, Mills 1989 and Balk 2001), and the ratio between two of them was about 30% off. Five solutes' slopes were 1.6 mJ/m² off for each at.%, against 2.7 for predicting no change: Sn in Ag (Ruff 1967), and in Cu, where ours were all steeper, Al (Carter 1977 and others), Mn (Phil. Mag. A 56, 161, 1987), Zn (Howie 1961) and Ge (J. Phys. Soc. Japan 18 Suppl. II, 118, 1963), the last two being single alloys of 8 to 10 at.% that we set against other studies' pure Cu. A sixth, Mg in Al (Kritzinger 1967), whose measured change is within its own error, was missed by 36. Those slopes took the pure metal as the zero. After tests in thicker stacks the third layer replaced it, and the same five are then 0.95 mJ/m² off, which is no fresh test. Differences between solutes were tested only within Cu, while nothing checks a solute in Au or the added volume.", "properties": {"slope of the stacking-fault energy": {"bar": "missed, with an error of 1.6 mJ/m² on five solutes in Cu and Ag, which is just at the bar and beats the 2.7 of predicting no change, though counting an imprecise measurement in Al would make both about 15, and the slope's zero has since been changed", "least_change_taken_as_resolved": "2.4 mJ/m² per at.%"}}}, "limits": "All is at 0 K. The solute takes the place of a metal atom and lies at random, so it doesn't gather at the fault, and whether it would dissolve or precipitate isn't tested. Each solute has six images of itself two bond lengths away in its layer, with their spins parallel. The third layer is the slope's zero, which leaves out whatever the solute does from afar, as by swelling the lattice. For six solutes in Cu, five of them picked since their third layer lay far from the pure metal's value, stacks of twelve layers gave slopes within 1.0 mJ/m² of these with their own farthest layer as the zero, and within 2.6 with the pure metal as the zero. All four slopes that were checked in Cu were 0.4 to 1.2 mJ/m² too negative, so the sign of a slope smaller than that is unsure. A solute with spin starts from one state in each cell, and no lower one is sought. In the DFT code, another start lowered the unrelaxed stack with the solute beside the fault by 0.04 to 0.06 eV for Ti in Ag, by 0.02 for V in Au, and by under 0.01 for six other pairs. There 0.01 eV is 0.4 mJ/m² in the slope, so the sign of Ti's in Ag is unsure.", "values": [{"property": "volume that one dissolved atom adds", "value": 1.727, "unit": "Å³"}, {"property": "stacking-fault energy of the pure metal", "value": 18.212, "unit": "mJ/m²"}, {"property": "slope of the stacking-fault energy", "value": 0.958, "unit": "mJ/m² per at.%"}], "report": "Ag is fcc here, with a = 4.105 Å and a bulk modulus of 102 GPa.\nIn the grain, Mo (in place of one Ag, 12 neighbours at 2.91 Å and the next at 4.10, +2.8 µB) changes the volume by +1.73 Å³, or +10% of one Ag atom's. The learned potential PET-OMat relaxed that cell, and r²SCAN relaxed it further.\nAt 0 K, the intrinsic stacking fault of pure Ag costs 18.2 mJ/m². With Mo as a quarter of the first, second or third layer from the fault, it costs 29.0, 20.8 or 18.9. In so thin a stack the solute's images can shift all three alike, so the third is taken as the zero. A random solution has the first two's differences from it on both sides of the fault, so each at.% changes the fault's energy by +0.96 mJ/m².\nMo started with a spin, and keeps 2.9 µB with no fault, and 2.9, 2.9 and 2.9 µB with one.", "cells": [{"cell": "clean grain", "dft_version": "0.2.0", "k_mesh": [6, 6, 6], "energy_eV": -821225.5032094361, "stress_GPa": [[0.0319, -0.0, 0.0], [-0.0, 0.0319, -0.0], [0.0, -0.0, 0.0319]], "total_site_moment_bohr_magnetons": 0.0, "start_made_by": "the ideal lattice", "start_angstrom": {"symbols": ["Ag", "Ag", "Ag", "Ag", "Ag", "Ag", "Ag", "Ag", "Ag", "Ag", "Ag", "Ag", "Ag", "Ag", "Ag", "Ag", "Ag", "Ag", "Ag", "Ag", "Ag", "Ag", "Ag", "Ag", "Ag", "Ag", "Ag", "Ag", "Ag", "Ag", "Ag", "Ag", "Ag", "Ag", "Ag", "Ag", "Ag", "Ag", "Ag", "Ag", "Ag", "Ag", "Ag", "Ag", "Ag", "Ag", "Ag", "Ag", "Ag", "Ag", "Ag", "Ag", "Ag", "Ag", "Ag", "Ag", "Ag", "Ag", "Ag", "Ag", "Ag", "Ag", "Ag", "Ag", "Ag", "Ag", "Ag", "Ag", "Ag", "Ag", "Ag", "Ag", "Ag", "Ag", "Ag", "Ag", "Ag", "Ag", "Ag", "Ag", "Ag", "Ag", "Ag", "Ag", "Ag", "Ag", "Ag", "Ag", "Ag", "Ag", "Ag", "Ag", "Ag", "Ag", "Ag", "Ag", "Ag", "Ag", "Ag", "Ag", "Ag", "Ag", "Ag", "Ag", "Ag", "Ag", "Ag", "Ag"], "cell": [[12.3144, 0.0, 0.0], [0.0, 12.3144, 0.0], [0.0, 0.0, 12.3144]], "positions": [[0.0, 0.0, 0.0], [0.0, 2.0524, 2.0524], [2.0524, 0.0, 2.0524], [2.0524, 2.0524, 0.0], [0.0, 0.0, 4.1048], [0.0, 2.0524, 6.1572], [2.0524, 0.0, 6.1572], [2.0524, 2.0524, 4.1048], [0.0, 0.0, 8.2096], [0.0, 2.0524, 10.262], [2.0524, 0.0, 10.262], [2.0524, 2.0524, 8.2096], [0.0, 4.1048, 0.0], [0.0, 6.1572, 2.0524], [2.0524, 4.1048, 2.0524], [2.0524, 6.1572, 0.0], [0.0, 4.1048, 4.1048], [0.0, 6.1572, 6.1572], [2.0524, 4.1048, 6.1572], [2.0524, 6.1572, 4.1048], [0.0, 4.1048, 8.2096], [0.0, 6.1572, 10.262], [2.0524, 4.1048, 10.262], [2.0524, 6.1572, 8.2096], [0.0, 8.2096, 0.0], [0.0, 10.262, 2.0524], [2.0524, 8.2096, 2.0524], [2.0524, 10.262, 0.0], [0.0, 8.2096, 4.1048], [0.0, 10.262, 6.1572], [2.0524, 8.2096, 6.1572], [2.0524, 10.262, 4.1048], [0.0, 8.2096, 8.2096], [0.0, 10.262, 10.262], [2.0524, 8.2096, 10.262], [2.0524, 10.262, 8.2096], [4.1048, 0.0, 0.0], [4.1048, 2.0524, 2.0524], [6.1572, 0.0, 2.0524], [6.1572, 2.0524, 0.0], [4.1048, 0.0, 4.1048], [4.1048, 2.0524, 6.1572], [6.1572, 0.0, 6.1572], [6.1572, 2.0524, 4.1048], [4.1048, 0.0, 8.2096], [4.1048, 2.0524, 10.262], [6.1572, 0.0, 10.262], [6.1572, 2.0524, 8.2096], [4.1048, 4.1048, 0.0], [4.1048, 6.1572, 2.0524], [6.1572, 4.1048, 2.0524], [6.1572, 6.1572, 0.0], [4.1048, 4.1048, 4.1048], [4.1048, 6.1572, 6.1572], [6.1572, 4.1048, 6.1572], [6.1572, 6.1572, 4.1048], [4.1048, 4.1048, 8.2096], [4.1048, 6.1572, 10.262], [6.1572, 4.1048, 10.262], [6.1572, 6.1572, 8.2096], [4.1048, 8.2096, 0.0], [4.1048, 10.262, 2.0524], [6.1572, 8.2096, 2.0524], [6.1572, 10.262, 0.0], [4.1048, 8.2096, 4.1048], [4.1048, 10.262, 6.1572], [6.1572, 8.2096, 6.1572], [6.1572, 10.262, 4.1048], [4.1048, 8.2096, 8.2096], [4.1048, 10.262, 10.262], [6.1572, 8.2096, 10.262], [6.1572, 10.262, 8.2096], [8.2096, 0.0, 0.0], [8.2096, 2.0524, 2.0524], [10.262, 0.0, 2.0524], [10.262, 2.0524, 0.0], [8.2096, 0.0, 4.1048], [8.2096, 2.0524, 6.1572], [10.262, 0.0, 6.1572], [10.262, 2.0524, 4.1048], [8.2096, 0.0, 8.2096], [8.2096, 2.0524, 10.262], [10.262, 0.0, 10.262], [10.262, 2.0524, 8.2096], [8.2096, 4.1048, 0.0], [8.2096, 6.1572, 2.0524], [10.262, 4.1048, 2.0524], [10.262, 6.1572, 0.0], [8.2096, 4.1048, 4.1048], [8.2096, 6.1572, 6.1572], [10.262, 4.1048, 6.1572], [10.262, 6.1572, 4.1048], [8.2096, 4.1048, 8.2096], [8.2096, 6.1572, 10.262], [10.262, 4.1048, 10.262], [10.262, 6.1572, 8.2096], [8.2096, 8.2096, 0.0], [8.2096, 10.262, 2.0524], [10.262, 8.2096, 2.0524], [10.262, 10.262, 0.0], [8.2096, 8.2096, 4.1048], [8.2096, 10.262, 6.1572], [10.262, 8.2096, 6.1572], [10.262, 10.262, 4.1048], [8.2096, 8.2096, 8.2096], [8.2096, 10.262, 10.262], [10.262, 8.2096, 10.262], [10.262, 10.262, 8.2096]]}, "relaxed_by_dft_angstrom": {"symbols": ["Ag", "Ag", "Ag", "Ag", "Ag", "Ag", "Ag", "Ag", "Ag", "Ag", "Ag", "Ag", "Ag", "Ag", "Ag", "Ag", "Ag", "Ag", "Ag", "Ag", "Ag", "Ag", "Ag", "Ag", "Ag", "Ag", "Ag", "Ag", "Ag", "Ag", "Ag", "Ag", "Ag", "Ag", "Ag", "Ag", "Ag", "Ag", "Ag", "Ag", "Ag", "Ag", "Ag", "Ag", "Ag", "Ag", "Ag", "Ag", "Ag", "Ag", "Ag", "Ag", "Ag", "Ag", "Ag", "Ag", "Ag", "Ag", "Ag", "Ag", "Ag", "Ag", "Ag", "Ag", "Ag", "Ag", "Ag", "Ag", "Ag", "Ag", "Ag", "Ag", "Ag", "Ag", "Ag", "Ag", "Ag", "Ag", "Ag", "Ag", "Ag", "Ag", "Ag", "Ag", "Ag", "Ag", "Ag", "Ag", "Ag", "Ag", "Ag", "Ag", "Ag", "Ag", "Ag", "Ag", "Ag", "Ag", "Ag", "Ag", "Ag", "Ag", "Ag", "Ag", "Ag", "Ag", "Ag", "Ag"], "cell": [[12.3144, 0.0, 0.0], [0.0, 12.3144, 0.0], [0.0, 0.0, 12.3144]], "positions": [[0.0, 0.0, 0.0], [0.0, 2.0524, 2.0524], [2.0524, 0.0, 2.0524], [2.0524, 2.0524, 0.0], [0.0, 0.0, 4.1048], [0.0, 2.0524, 6.1572], [2.0524, 0.0, 6.1572], [2.0524, 2.0524, 4.1048], [0.0, 0.0, 8.2096], [0.0, 2.0524, 10.262], [2.0524, 0.0, 10.262], [2.0524, 2.0524, 8.2096], [0.0, 4.1048, 0.0], [0.0, 6.1572, 2.0524], [2.0524, 4.1048, 2.0524], [2.0524, 6.1572, 0.0], [0.0, 4.1048, 4.1048], [0.0, 6.1572, 6.1572], [2.0524, 4.1048, 6.1572], [2.0524, 6.1572, 4.1048], [0.0, 4.1048, 8.2096], [0.0, 6.1572, 10.262], [2.0524, 4.1048, 10.262], [2.0524, 6.1572, 8.2096], [0.0, 8.2096, 0.0], [0.0, 10.262, 2.0524], [2.0524, 8.2096, 2.0524], [2.0524, 10.262, 0.0], [0.0, 8.2096, 4.1048], [0.0, 10.262, 6.1572], [2.0524, 8.2096, 6.1572], [2.0524, 10.262, 4.1048], [0.0, 8.2096, 8.2096], [0.0, 10.262, 10.262], [2.0524, 8.2096, 10.262], [2.0524, 10.262, 8.2096], [4.1048, 0.0, 0.0], [4.1048, 2.0524, 2.0524], [6.1572, 0.0, 2.0524], [6.1572, 2.0524, 0.0], [4.1048, 0.0, 4.1048], [4.1048, 2.0524, 6.1572], [6.1572, 0.0, 6.1572], [6.1572, 2.0524, 4.1048], [4.1048, 0.0, 8.2096], [4.1048, 2.0524, 10.262], [6.1572, 0.0, 10.262], [6.1572, 2.0524, 8.2096], [4.1048, 4.1048, 0.0], [4.1048, 6.1572, 2.0524], [6.1572, 4.1048, 2.0524], [6.1572, 6.1572, 0.0], [4.1048, 4.1048, 4.1048], [4.1048, 6.1572, 6.1572], [6.1572, 4.1048, 6.1572], [6.1572, 6.1572, 4.1048], [4.1048, 4.1048, 8.2096], [4.1048, 6.1572, 10.262], [6.1572, 4.1048, 10.262], [6.1572, 6.1572, 8.2096], [4.1048, 8.2096, 0.0], [4.1048, 10.262, 2.0524], [6.1572, 8.2096, 2.0524], [6.1572, 10.262, 0.0], [4.1048, 8.2096, 4.1048], [4.1048, 10.262, 6.1572], [6.1572, 8.2096, 6.1572], [6.1572, 10.262, 4.1048], [4.1048, 8.2096, 8.2096], [4.1048, 10.262, 10.262], [6.1572, 8.2096, 10.262], [6.1572, 10.262, 8.2096], [8.2096, 0.0, 0.0], [8.2096, 2.0524, 2.0524], [10.262, 0.0, 2.0524], [10.262, 2.0524, 0.0], [8.2096, 0.0, 4.1048], [8.2096, 2.0524, 6.1572], [10.262, 0.0, 6.1572], [10.262, 2.0524, 4.1048], [8.2096, 0.0, 8.2096], [8.2096, 2.0524, 10.262], [10.262, 0.0, 10.262], [10.262, 2.0524, 8.2096], [8.2096, 4.1048, 0.0], [8.2096, 6.1572, 2.0524], [10.262, 4.1048, 2.0524], [10.262, 6.1572, 0.0], [8.2096, 4.1048, 4.1048], [8.2096, 6.1572, 6.1572], [10.262, 4.1048, 6.1572], [10.262, 6.1572, 4.1048], [8.2096, 4.1048, 8.2096], [8.2096, 6.1572, 10.262], [10.262, 4.1048, 10.262], [10.262, 6.1572, 8.2096], [8.2096, 8.2096, 0.0], [8.2096, 10.262, 2.0524], [10.262, 8.2096, 2.0524], [10.262, 10.262, 0.0], [8.2096, 8.2096, 4.1048], [8.2096, 10.262, 6.1572], [10.262, 8.2096, 6.1572], [10.262, 10.262, 4.1048], [8.2096, 8.2096, 8.2096], [8.2096, 10.262, 10.262], [10.262, 8.2096, 10.262], [10.262, 10.262, 8.2096]]}}, {"cell": "grain with one Mo", "site": "in place of one Ag, 12 neighbours at 2.91 Å and the next at 4.10, +2.8 µB", "energy_from_the_grain_eV": 0.0, "dft_version": "0.2.0", "k_mesh": [6, 6, 6], "energy_eV": -818586.6732160826, "stress_GPa": [[-0.0626, -0.0, -0.0], [-0.0, -0.0626, 0.0], [-0.0, 0.0, -0.0626]], "total_site_moment_bohr_magnetons": 3.06, "start_made_by": "relaxation in the learned potential PET-OMat", "start_angstrom": {"symbols": ["Mo", "Ag", "Ag", "Ag", "Ag", "Ag", "Ag", "Ag", "Ag", "Ag", "Ag", "Ag", "Ag", "Ag", "Ag", "Ag", "Ag", "Ag", "Ag", "Ag", "Ag", "Ag", "Ag", "Ag", "Ag", "Ag", "Ag", "Ag", "Ag", "Ag", "Ag", "Ag", "Ag", "Ag", "Ag", "Ag", "Ag", "Ag", "Ag", "Ag", "Ag", "Ag", "Ag", "Ag", "Ag", "Ag", "Ag", "Ag", "Ag", "Ag", "Ag", "Ag", "Ag", "Ag", "Ag", "Ag", "Ag", "Ag", "Ag", "Ag", "Ag", "Ag", "Ag", "Ag", "Ag", "Ag", "Ag", "Ag", "Ag", "Ag", "Ag", "Ag", "Ag", "Ag", "Ag", "Ag", "Ag", "Ag", "Ag", "Ag", "Ag", "Ag", "Ag", "Ag", "Ag", "Ag", "Ag", "Ag", "Ag", "Ag", "Ag", "Ag", "Ag", "Ag", "Ag", "Ag", "Ag", "Ag", "Ag", "Ag", "Ag", "Ag", "Ag", "Ag", "Ag", "Ag", "Ag", "Ag"], "cell": [[12.3144, 0.0, 0.0], [0.0, 12.3144, 0.0], [0.0, 0.0, 12.3144]], "positions": [[0.001141, 0.002503, 0.005775], [0.001141, 2.048542, 2.051814], [2.047181, 0.002503, 2.051814], [2.047181, 2.048542, 0.005775], [0.001141, 0.002503, 4.114618], [0.001141, 2.054545, 6.162975], [2.053183, 0.002503, 6.162975], [2.053186, 2.054548, 4.111129], [0.001141, 0.002503, 8.211332], [0.001141, 2.048542, 10.274136], [2.047181, 0.002503, 10.274136], [2.053186, 2.054548, 8.214821], [0.001141, 4.111346, 0.005775], [0.001141, 6.159703, 2.057817], [2.053186, 4.107857, 2.057819], [2.053183, 6.159703, 0.005775], [0.001141, 4.105793, 4.109065], [0.001141, 6.159703, 6.162975], [2.052663, 4.106929, 6.162975], [2.052663, 6.159703, 4.110201], [0.001141, 4.105793, 8.216885], [0.001141, 6.159703, 10.268133], [2.053186, 4.107857, 10.268131], [2.052663, 6.159703, 8.215749], [0.001141, 8.20806, 0.005775], [0.001141, 10.270864, 2.051814], [2.053186, 8.211549, 2.057819], [2.047181, 10.270864, 0.005775], [0.001141, 8.213613, 4.109065], [0.001141, 10.264861, 6.162975], [2.052663, 8.212477, 6.162975], [2.053186, 10.264859, 4.111129], [0.001141, 8.213613, 8.216885], [0.001141, 10.270864, 10.274136], [2.053186, 8.211549, 10.268131], [2.053186, 10.264859, 8.214821], [4.109984, 0.002503, 0.005775], [4.106495, 2.054548, 2.057819], [6.158341, 0.002503, 2.057817], [6.158341, 2.054545, 0.005775], [4.104431, 0.002503, 4.109065], [4.105567, 2.054024, 6.162975], [6.158341, 0.002503, 6.162975], [6.158341, 2.054024, 4.110201], [4.104431, 0.002503, 8.216885], [4.106495, 2.054548, 10.268131], [6.158341, 0.002503, 10.268133], [6.158341, 2.054024, 8.215749], [4.104431, 4.105793, 0.005775], [4.105567, 6.159703, 2.057296], [6.158341, 4.106929, 2.057296], [6.158341, 6.159703, 0.005775], [4.105328, 4.10669, 4.109962], [4.105127, 6.159703, 6.162975], [6.158341, 4.106489, 6.162975], [6.158341, 6.159703, 4.109761], [4.105328, 4.10669, 8.215988], [4.105567, 6.159703, 10.268654], [6.158341, 4.106929, 10.268654], [6.158341, 6.159703, 8.216189], [4.104431, 8.213613, 0.005775], [4.106495, 10.264859, 2.057819], [6.158341, 8.212477, 2.057296], [6.158341, 10.264861, 0.005775], [4.105328, 8.212716, 4.109962], [4.105567, 10.265382, 6.162975], [6.158341, 8.212917, 6.162975], [6.158341, 10.265382, 4.110201], [4.105328, 8.212716, 8.215988], [4.106495, 10.264859, 10.268131], [6.158341, 8.212477, 10.268654], [6.158341, 10.265382, 8.215749], [8.206698, 0.002503, 0.005775], [8.210188, 2.054548, 2.057819], [10.269502, 0.002503, 2.051814], [10.269502, 2.048542, 0.005775], [8.212252, 0.002503, 4.109065], [8.211116, 2.054024, 6.162975], [10.263499, 0.002503, 6.162975], [10.263497, 2.054548, 4.111129], [8.212252, 0.002503, 8.216885], [8.210188, 2.054548, 10.268131], [10.269502, 0.002503, 10.274136], [10.263497, 2.054548, 8.214821], [8.212252, 4.105793, 0.005775], [8.211116, 6.159703, 2.057296], [10.263497, 4.107857, 2.057819], [10.263499, 6.159703, 0.005775], [8.211355, 4.10669, 4.109962], [8.211556, 6.159703, 6.162975], [10.26402, 4.106929, 6.162975], [10.26402, 6.159703, 4.110201], [8.211355, 4.10669, 8.215988], [8.211116, 6.159703, 10.268654], [10.263497, 4.107857, 10.268131], [10.26402, 6.159703, 8.215749], [8.212252, 8.213613, 0.005775], [8.210188, 10.264859, 2.057819], [10.263497, 8.211549, 2.057819], [10.269502, 10.270864, 0.005775], [8.211355, 8.212716, 4.109962], [8.211116, 10.265382, 6.162975], [10.26402, 8.212477, 6.162975], [10.263497, 10.264859, 4.111129], [8.211355, 8.212716, 8.215988], [8.210188, 10.264859, 10.268131], [10.263497, 8.211549, 10.268131], [10.263497, 10.264859, 8.214821]]}, "relaxed_by_dft_angstrom": {"symbols": ["Mo", "Ag", "Ag", "Ag", "Ag", "Ag", "Ag", "Ag", "Ag", "Ag", "Ag", "Ag", "Ag", "Ag", "Ag", "Ag", "Ag", "Ag", "Ag", "Ag", "Ag", "Ag", "Ag", "Ag", "Ag", "Ag", "Ag", "Ag", "Ag", "Ag", "Ag", "Ag", "Ag", "Ag", "Ag", "Ag", "Ag", "Ag", "Ag", "Ag", "Ag", "Ag", "Ag", "Ag", "Ag", "Ag", "Ag", "Ag", "Ag", "Ag", "Ag", "Ag", "Ag", "Ag", "Ag", "Ag", "Ag", "Ag", "Ag", "Ag", "Ag", "Ag", "Ag", "Ag", "Ag", "Ag", "Ag", "Ag", "Ag", "Ag", "Ag", "Ag", "Ag", "Ag", "Ag", "Ag", "Ag", "Ag", "Ag", "Ag", "Ag", "Ag", "Ag", "Ag", "Ag", "Ag", "Ag", "Ag", "Ag", "Ag", "Ag", "Ag", "Ag", "Ag", "Ag", "Ag", "Ag", "Ag", "Ag", "Ag", "Ag", "Ag", "Ag", "Ag", "Ag", "Ag", "Ag", "Ag"], "cell": [[12.3144, 0.0, 0.0], [0.0, 12.3144, 0.0], [0.0, 0.0, 12.3144]], "positions": [[0.001141, 0.002503, 0.005775], [0.001141, 2.062649, 2.065921], [2.061287, 0.002503, 2.065921], [2.061287, 2.062649, 0.005775], [0.001141, 0.002503, 4.110727], [0.001141, 2.054286, 6.162975], [2.052924, 0.002503, 6.162975], [2.055352, 2.056714, 4.11396], [0.001141, 0.002503, 8.215223], [0.001141, 2.062649, 10.260029], [2.061287, 0.002503, 10.260029], [2.055352, 2.056714, 8.21199], [0.001141, 4.107456, 0.005775], [0.001141, 6.159703, 2.057558], [2.055352, 4.110689, 2.059986], [2.052924, 6.159703, 0.005775], [0.001141, 4.110777, 4.114049], [0.001141, 6.159703, 6.162975], [2.054492, 4.10836, 6.162975], [2.054492, 6.159703, 4.111632], [0.001141, 4.110777, 8.211901], [0.001141, 6.159703, 10.268392], [2.055352, 4.110689, 10.265964], [2.054492, 6.159703, 8.214318], [0.001141, 8.211951, 0.005775], [0.001141, 10.256758, 2.065921], [2.055352, 8.208718, 2.059986], [2.061287, 10.256758, 0.005775], [0.001141, 8.208629, 4.114049], [0.001141, 10.26512, 6.162975], [2.054492, 8.211046, 6.162975], [2.055352, 10.262692, 4.11396], [0.001141, 8.208629, 8.211901], [0.001141, 10.256758, 10.260029], [2.055352, 8.208718, 10.265964], [2.055352, 10.262692, 8.21199], [4.106094, 0.002503, 0.005775], [4.109327, 2.056714, 2.059986], [6.158341, 0.002503, 2.057558], [6.158341, 2.054286, 0.005775], [4.109415, 0.002503, 4.114049], [4.106998, 2.055854, 6.162975], [6.158341, 0.002503, 6.162975], [6.158341, 2.055854, 4.111632], [4.109415, 0.002503, 8.211901], [4.109327, 2.056714, 10.265964], [6.158341, 0.002503, 10.268392], [6.158341, 2.055854, 8.214318], [4.109415, 4.110777, 0.005775], [4.106998, 6.159703, 2.059126], [6.158341, 4.10836, 2.059126], [6.158341, 6.159703, 0.005775], [4.106891, 4.108253, 4.111525], [4.10642, 6.159703, 6.162975], [6.158341, 4.107782, 6.162975], [6.158341, 6.159703, 4.111054], [4.106891, 4.108253, 8.214425], [4.106998, 6.159703, 10.266824], [6.158341, 4.10836, 10.266824], [6.158341, 6.159703, 8.214896], [4.109415, 8.208629, 0.005775], [4.109327, 10.262692, 2.059986], [6.158341, 8.211046, 2.059126], [6.158341, 10.26512, 0.005775], [4.106891, 8.211153, 4.111525], [4.106998, 10.263552, 6.162975], [6.158341, 8.211624, 6.162975], [6.158341, 10.263552, 4.111632], [4.106891, 8.211153, 8.214425], [4.109327, 10.262692, 10.265964], [6.158341, 8.211046, 10.266824], [6.158341, 10.263552, 8.214318], [8.210589, 0.002503, 0.005775], [8.207356, 2.056714, 2.059986], [10.255396, 0.002503, 2.065921], [10.255396, 2.062649, 0.005775], [8.207268, 0.002503, 4.114049], [8.209685, 2.055854, 6.162975], [10.263759, 0.002503, 6.162975], [10.26133, 2.056714, 4.11396], [8.207268, 0.002503, 8.211901], [8.207356, 2.056714, 10.265964], [10.255396, 0.002503, 10.260029], [10.26133, 2.056714, 8.21199], [8.207268, 4.110777, 0.005775], [8.209685, 6.159703, 2.059126], [10.26133, 4.110689, 2.059986], [10.263759, 6.159703, 0.005775], [8.209791, 4.108253, 4.111525], [8.210263, 6.159703, 6.162975], [10.26219, 4.10836, 6.162975], [10.26219, 6.159703, 4.111632], [8.209791, 4.108253, 8.214425], [8.209685, 6.159703, 10.266824], [10.26133, 4.110689, 10.265964], [10.26219, 6.159703, 8.214318], [8.207268, 8.208629, 0.005775], [8.207356, 10.262692, 2.059986], [10.26133, 8.208718, 2.059986], [10.255396, 10.256758, 0.005775], [8.209791, 8.211153, 4.111525], [8.209685, 10.263552, 6.162975], [10.26219, 8.211046, 6.162975], [10.26133, 10.262692, 4.11396], [8.209791, 8.211153, 8.214425], [8.207356, 10.262692, 10.265964], [10.26133, 8.208718, 10.265964], [10.26133, 10.262692, 8.21199]]}}, {"cell": "close-packed stack, pure, with no fault", "dft_version": "0.2.0", "k_mesh": [15, 15, 5], "energy_eV": -182494.56517566176, "stress_GPa": [[0.1023, 0.0, 0.0], [0.0, 0.1023, 0.0], [0.0, 0.0, -0.0302]], "total_site_moment_bohr_magnetons": 0.0, "start_made_by": "the ideal lattice", "start_angstrom": {"symbols": ["Ag", "Ag", "Ag", "Ag", "Ag", "Ag", "Ag", "Ag", "Ag", "Ag", "Ag", "Ag", "Ag", "Ag", "Ag", "Ag", "Ag", "Ag", "Ag", "Ag", "Ag", "Ag", "Ag", "Ag"], "cell": [[5.805347, -0.0, 0.0], [2.902673, 5.027578, 0.0], [0.0, 0.0, 14.220137]], "positions": [[0.0, 0.0, 0.0], [1.451337, 2.513789, 0.0], [2.902673, -0.0, 0.0], [4.35401, 2.513789, 0.0], [1.451337, 0.83793, 2.370023], [2.902673, 3.351718, 2.370023], [4.35401, 0.83793, 2.370023], [5.805347, 3.351718, 2.370023], [2.902673, 1.675859, 4.740046], [4.35401, 4.189648, 4.740046], [5.805347, 1.675859, 4.740046], [7.256683, 4.189648, 4.740046], [4.35401, 2.513789, 7.110069], [2.902673, 0.0, 7.110069], [1.451337, 2.513789, 7.110069], [-0.0, 0.0, 7.110069], [5.805347, 3.351718, 9.480091], [4.35401, 0.83793, 9.480091], [2.902673, 3.351718, 9.480091], [1.451337, 0.83793, 9.480091], [7.256683, 4.189648, 11.850114], [5.805347, 1.675859, 11.850114], [4.35401, 4.189648, 11.850114], [2.902673, 1.675859, 11.850114]]}, "relaxed_by_dft_angstrom": {"symbols": ["Ag", "Ag", "Ag", "Ag", "Ag", "Ag", "Ag", "Ag", "Ag", "Ag", "Ag", "Ag", "Ag", "Ag", "Ag", "Ag", "Ag", "Ag", "Ag", "Ag", "Ag", "Ag", "Ag", "Ag"], "cell": [[5.805347, 0.0, 0.0], [2.902673, 5.027578, 0.0], [0.0, 0.0, 14.220137]], "positions": [[-0.0, -0.0, 0.0], [1.451336, 2.513789, 0.0], [2.902674, -0.0, 0.0], [4.35401, 2.513789, 0.0], [1.451337, 0.837929, 2.370023], [2.902673, 3.351718, 2.370023], [4.35401, 0.837929, 2.370023], [5.805347, 3.351718, 2.370023], [2.902673, 1.675859, 4.740046], [4.35401, 4.189648, 4.740046], [5.805347, 1.675859, 4.740046], [7.256683, 4.189648, 4.740046], [4.35401, 2.513789, 7.110069], [2.902674, -0.0, 7.110069], [1.451336, 2.513789, 7.110069], [-0.0, -0.0, 7.110069], [5.805347, 3.351718, 9.480091], [4.35401, 0.837929, 9.480091], [2.902673, 3.351718, 9.480091], [1.451337, 0.837929, 9.480091], [7.256683, 4.189648, 11.850114], [5.805347, 1.675859, 11.850114], [4.35401, 4.189648, 11.850114], [2.902673, 1.675859, 11.850114]]}}, {"cell": "close-packed stack, pure, with a fault", "dft_version": "0.2.0", "k_mesh": [15, 15, 5], "energy_eV": -182494.53199913597, "stress_GPa": [[0.1084, -0.0008, 0.0215], [-0.0008, 0.1075, -0.0124], [0.0215, -0.0124, -0.2204]], "total_site_moment_bohr_magnetons": 0.0, "start_made_by": "the ideal lattice", "start_angstrom": {"symbols": ["Ag", "Ag", "Ag", "Ag", "Ag", "Ag", "Ag", "Ag", "Ag", "Ag", "Ag", "Ag", "Ag", "Ag", "Ag", "Ag", "Ag", "Ag", "Ag", "Ag", "Ag", "Ag", "Ag", "Ag"], "cell": [[5.805347, -0.0, 0.0], [2.902673, 5.027578, 0.0], [-1.451337, 0.83793, 14.220137]], "positions": [[0.0, 0.0, 0.0], [1.451337, 2.513789, 0.0], [2.902673, -0.0, 0.0], [4.35401, 2.513789, 0.0], [1.451337, 0.83793, 2.370023], [2.902673, 3.351718, 2.370023], [4.35401, 0.83793, 2.370023], [5.805347, 3.351718, 2.370023], [2.902673, 1.675859, 4.740046], [4.35401, 4.189648, 4.740046], [5.805347, 1.675859, 4.740046], [7.256683, 4.189648, 4.740046], [4.35401, 2.513789, 7.110069], [5.805347, 5.027578, 7.110069], [1.451337, 2.513789, 7.110069], [2.902673, 5.027578, 7.110069], [5.805347, 3.351718, 9.480091], [4.35401, 0.83793, 9.480091], [2.902673, 3.351718, 9.480091], [1.451337, 0.83793, 9.480091], [1.451337, 4.189648, 11.850114], [0.0, 1.675859, 11.850114], [4.35401, 4.189648, 11.850114], [2.902673, 1.675859, 11.850114]]}, "relaxed_by_dft_angstrom": {"symbols": ["Ag", "Ag", "Ag", "Ag", "Ag", "Ag", "Ag", "Ag", "Ag", "Ag", "Ag", "Ag", "Ag", "Ag", "Ag", "Ag", "Ag", "Ag", "Ag", "Ag", "Ag", "Ag", "Ag", "Ag"], "cell": [[5.805347, 0.0, 0.0], [2.902673, 5.027578, 0.0], [-1.451337, 0.83793, 14.220137]], "positions": [[-0.00011, 6.3e-05, 0.003446], [1.451227, 2.513852, 0.003446], [2.902564, 6.3e-05, 0.003446], [4.3539, 2.513852, 0.003446], [1.451288, 0.837958, 2.375123], [2.902624, 3.351747, 2.375123], [4.353961, 0.837958, 2.375123], [5.805298, 3.351747, 2.375123], [2.902654, 1.67587, 4.741737], [4.353991, 4.189659, 4.741737], [5.805328, 1.67587, 4.741737], [7.256664, 4.189659, 4.741737], [4.354029, 2.513778, 7.108378], [5.805366, 5.027567, 7.108378], [1.451356, 2.513778, 7.108378], [2.902692, 5.027567, 7.108378], [5.805396, 3.35169, 9.474992], [4.354059, 0.837901, 9.474992], [2.902722, 3.35169, 9.474992], [1.451386, 0.837901, 9.474992], [1.451446, 4.189585, 11.846668], [0.00011, 1.675796, 11.846668], [4.35412, 4.189585, 11.846668], [2.902783, 1.675796, 11.846668]]}}, {"cell": "close-packed stack, one Mo, with no fault", "dft_version": "0.2.0", "k_mesh": [11, 11, 4], "energy_eV": -179855.67522829116, "stress_GPa": [[-0.2581, 0.0, -0.0], [0.0, -0.2581, -0.0], [-0.0, -0.0, 0.041]], "total_site_moment_bohr_magnetons": 3.21, "start_made_by": "the ideal lattice", "start_angstrom": {"symbols": ["Mo", "Ag", "Ag", "Ag", "Ag", "Ag", "Ag", "Ag", "Ag", "Ag", "Ag", "Ag", "Ag", "Ag", "Ag", "Ag", "Ag", "Ag", "Ag", "Ag", "Ag", "Ag", "Ag", "Ag"], "cell": [[5.812418, 0.0, -0.0], [2.906209, 5.033701, -0.0], [0.0, 0.0, 14.237458]], "positions": [[0.0, 0.0, 0.0], [1.453104, 2.516851, -0.0], [2.906209, 0.0, -0.0], [4.359313, 2.516851, -0.0], [1.453104, 0.83895, 2.37291], [2.906209, 3.355801, 2.37291], [4.359313, 0.83895, 2.37291], [5.812418, 3.355801, 2.37291], [2.906209, 1.6779, 4.745819], [4.359313, 4.194751, 4.745819], [5.812418, 1.6779, 4.745819], [7.265522, 4.194751, 4.745819], [4.359313, 2.516851, 7.118729], [2.906209, 0.0, 7.118729], [1.453104, 2.516851, 7.118729], [-0.0, 0.0, 7.118729], [5.812418, 3.355801, 9.491638], [4.359313, 0.83895, 9.491638], [2.906209, 3.355801, 9.491638], [1.453104, 0.83895, 9.491638], [7.265522, 4.194751, 11.864548], [5.812418, 1.6779, 11.864548], [4.359313, 4.194751, 11.864548], [2.906209, 1.6779, 11.864548]]}, "relaxed_by_dft_angstrom": {"symbols": ["Mo", "Ag", "Ag", "Ag", "Ag", "Ag", "Ag", "Ag", "Ag", "Ag", "Ag", "Ag", "Ag", "Ag", "Ag", "Ag", "Ag", "Ag", "Ag", "Ag", "Ag", "Ag", "Ag", "Ag"], "cell": [[5.812418, 0.0, 0.0], [2.906209, 5.033701, 0.0], [0.0, 0.0, 14.237458]], "positions": [[-0.0, 0.0, -0.0], [1.453104, 2.516851, -0.0], [2.906209, 0.0, -0.0], [4.359313, 2.516851, -0.0], [1.455016, 0.840054, 2.386821], [2.906209, 3.353593, 2.386821], [4.357401, 0.840054, 2.386821], [5.812418, 3.355801, 2.374508], [2.906209, 1.6779, 4.75795], [4.36144, 4.193523, 4.750786], [5.812418, 1.680356, 4.750786], [7.263395, 4.193523, 4.750786], [4.359313, 2.516851, 7.118729], [2.906209, 0.0, 7.118729], [1.453104, 2.516851, 7.118729], [-0.0, 0.0, 7.118729], [5.812418, 3.355801, 9.479508], [4.357186, 0.840178, 9.486671], [2.906209, 3.353345, 9.486671], [1.455231, 0.840178, 9.486671], [7.26361, 4.193647, 11.850636], [5.812418, 1.680108, 11.850636], [4.361225, 4.193647, 11.850636], [2.906209, 1.6779, 11.86295]]}}, {"cell": "close-packed stack, one Mo in layer 1 from a fault", "dft_version": "0.2.0", "k_mesh": [11, 11, 4], "energy_eV": -179855.62218046866, "stress_GPa": [[-0.2808, 0.0155, -0.0086], [0.0155, -0.263, 0.005], [-0.0086, 0.005, -0.259]], "total_site_moment_bohr_magnetons": 3.25, "start_made_by": "the ideal lattice", "start_angstrom": {"symbols": ["Mo", "Ag", "Ag", "Ag", "Ag", "Ag", "Ag", "Ag", "Ag", "Ag", "Ag", "Ag", "Ag", "Ag", "Ag", "Ag", "Ag", "Ag", "Ag", "Ag", "Ag", "Ag", "Ag", "Ag"], "cell": [[5.812418, 0.0, -0.0], [2.906209, 5.033701, -0.0], [-1.453104, 0.83895, 14.237458]], "positions": [[0.0, 0.0, 0.0], [1.453104, 2.516851, -0.0], [2.906209, 0.0, -0.0], [4.359313, 2.516851, -0.0], [1.453104, 0.83895, 2.37291], [2.906209, 3.355801, 2.37291], [4.359313, 0.83895, 2.37291], [5.812418, 3.355801, 2.37291], [2.906209, 1.6779, 4.745819], [4.359313, 4.194751, 4.745819], [5.812418, 1.6779, 4.745819], [7.265522, 4.194751, 4.745819], [4.359313, 2.516851, 7.118729], [5.812418, 5.033701, 7.118729], [1.453104, 2.516851, 7.118729], [2.906209, 5.033701, 7.118729], [5.812418, 3.355801, 9.491638], [4.359313, 0.83895, 9.491638], [2.906209, 3.355801, 9.491638], [1.453104, 0.83895, 9.491638], [1.453104, 4.194751, 11.864548], [-0.0, 1.6779, 11.864548], [4.359313, 4.194751, 11.864548], [2.906209, 1.6779, 11.864548]]}, "relaxed_by_dft_angstrom": {"symbols": ["Mo", "Ag", "Ag", "Ag", "Ag", "Ag", "Ag", "Ag", "Ag", "Ag", "Ag", "Ag", "Ag", "Ag", "Ag", "Ag", "Ag", "Ag", "Ag", "Ag", "Ag", "Ag", "Ag", "Ag"], "cell": [[5.812418, 0.0, 0.0], [2.906209, 5.033701, 0.0], [-1.453104, 0.83895, 14.237458]], "positions": [[-0.000546, 0.000315, 0.00498], [1.45706, 2.514567, 0.00208], [2.905737, 0.004499, 0.003389], [4.355181, 2.515009, 0.003389], [1.457151, 0.839208, 2.397146], [2.908009, 3.352168, 2.397146], [4.359316, 0.838948, 2.396711], [5.812885, 3.355531, 2.369789], [2.907238, 1.677306, 4.76445], [4.363756, 4.192186, 4.756541], [5.813412, 1.681918, 4.75082], [7.26254, 4.191881, 4.75082], [4.360808, 2.515728, 7.119215], [5.814138, 5.032968, 7.119215], [1.451894, 2.517549, 7.116637], [2.904517, 5.034678, 7.112477], [5.810846, 3.356708, 9.478572], [4.35869, 0.83931, 9.481543], [2.906978, 3.357536, 9.47656], [1.451987, 0.837416, 9.47656], [1.451527, 4.194783, 11.843238], [-0.000816, 1.67925, 11.843238], [4.359028, 4.194916, 11.867132], [2.902509, 1.680037, 11.842929]]}}, {"cell": "close-packed stack, one Mo in layer 2 from a fault", "dft_version": "0.2.0", "k_mesh": [11, 11, 4], "energy_eV": -179855.63723127113, "stress_GPa": [[-0.2542, 0.0058, -0.0201], [0.0058, -0.2475, 0.0116], [-0.0201, 0.0116, -0.2077]], "total_site_moment_bohr_magnetons": 3.25, "start_made_by": "the ideal lattice", "start_angstrom": {"symbols": ["Ag", "Ag", "Ag", "Ag", "Mo", "Ag", "Ag", "Ag", "Ag", "Ag", "Ag", "Ag", "Ag", "Ag", "Ag", "Ag", "Ag", "Ag", "Ag", "Ag", "Ag", "Ag", "Ag", "Ag"], "cell": [[5.812418, 0.0, -0.0], [2.906209, 5.033701, -0.0], [-1.453104, 0.83895, 14.237458]], "positions": [[0.0, 0.0, 0.0], [1.453104, 2.516851, -0.0], [2.906209, 0.0, -0.0], [4.359313, 2.516851, -0.0], [1.453104, 0.83895, 2.37291], [2.906209, 3.355801, 2.37291], [4.359313, 0.83895, 2.37291], [5.812418, 3.355801, 2.37291], [2.906209, 1.6779, 4.745819], [4.359313, 4.194751, 4.745819], [5.812418, 1.6779, 4.745819], [7.265522, 4.194751, 4.745819], [4.359313, 2.516851, 7.118729], [5.812418, 5.033701, 7.118729], [1.453104, 2.516851, 7.118729], [2.906209, 5.033701, 7.118729], [5.812418, 3.355801, 9.491638], [4.359313, 0.83895, 9.491638], [2.906209, 3.355801, 9.491638], [1.453104, 0.83895, 9.491638], [1.453104, 4.194751, 11.864548], [-0.0, 1.6779, 11.864548], [4.359313, 4.194751, 11.864548], [2.906209, 1.6779, 11.864548]]}, "relaxed_by_dft_angstrom": {"symbols": ["Ag", "Ag", "Ag", "Ag", "Mo", "Ag", "Ag", "Ag", "Ag", "Ag", "Ag", "Ag", "Ag", "Ag", "Ag", "Ag", "Ag", "Ag", "Ag", "Ag", "Ag", "Ag", "Ag", "Ag"], "cell": [[5.812418, 0.0, 0.0], [2.906209, 5.033701, 0.0], [-1.453104, 0.83895, 14.237458]], "positions": [[-0.002667, -0.000374, -0.010471], [1.452095, 2.519347, -0.010471], [2.906387, -0.000103, -0.010915], [4.359969, 2.516472, 0.000401], [1.453045, 0.838984, 2.378722], [2.906423, 3.355677, 2.377641], [4.35918, 0.839284, 2.377534], [5.812062, 3.355749, 2.377534], [2.909447, 1.678215, 4.76309], [4.36066, 4.191789, 4.76309], [5.811145, 1.678635, 4.762805], [7.26462, 4.195272, 4.748527], [4.35915, 2.516945, 7.130404], [5.815029, 5.032194, 7.128095], [1.454088, 2.519884, 7.119593], [2.904074, 5.031332, 7.119593], [5.813684, 3.353259, 9.486728], [4.362148, 0.839124, 9.486728], [2.904991, 3.356504, 9.488927], [1.45031, 0.840563, 9.482185], [1.452719, 4.194973, 11.852992], [-0.000155, 1.67799, 11.858592], [4.35976, 4.195617, 11.851626], [2.905683, 1.677081, 11.851626]]}}, {"cell": "close-packed stack, one Mo in layer 3 from a fault", "dft_version": "0.2.0", "k_mesh": [11, 11, 4], "energy_eV": -179855.64063728665, "stress_GPa": [[-0.2551, 0.0056, -0.0233], [0.0056, -0.2487, 0.0134], [-0.0233, 0.0134, -0.1883]], "total_site_moment_bohr_magnetons": 3.23, "start_made_by": "the ideal lattice", "start_angstrom": {"symbols": ["Ag", "Ag", "Ag", "Ag", "Ag", "Ag", "Ag", "Ag", "Mo", "Ag", "Ag", "Ag", "Ag", "Ag", "Ag", "Ag", "Ag", "Ag", "Ag", "Ag", "Ag", "Ag", "Ag", "Ag"], "cell": [[5.812418, 0.0, -0.0], [2.906209, 5.033701, -0.0], [-1.453104, 0.83895, 14.237458]], "positions": [[0.0, 0.0, 0.0], [1.453104, 2.516851, -0.0], [2.906209, 0.0, -0.0], [4.359313, 2.516851, -0.0], [1.453104, 0.83895, 2.37291], [2.906209, 3.355801, 2.37291], [4.359313, 0.83895, 2.37291], [5.812418, 3.355801, 2.37291], [2.906209, 1.6779, 4.745819], [4.359313, 4.194751, 4.745819], [5.812418, 1.6779, 4.745819], [7.265522, 4.194751, 4.745819], [4.359313, 2.516851, 7.118729], [5.812418, 5.033701, 7.118729], [1.453104, 2.516851, 7.118729], [2.906209, 5.033701, 7.118729], [5.812418, 3.355801, 9.491638], [4.359313, 0.83895, 9.491638], [2.906209, 3.355801, 9.491638], [1.453104, 0.83895, 9.491638], [1.453104, 4.194751, 11.864548], [-0.0, 1.6779, 11.864548], [4.359313, 4.194751, 11.864548], [2.906209, 1.6779, 11.864548]]}, "relaxed_by_dft_angstrom": {"symbols": ["Ag", "Ag", "Ag", "Ag", "Ag", "Ag", "Ag", "Ag", "Mo", "Ag", "Ag", "Ag", "Ag", "Ag", "Ag", "Ag", "Ag", "Ag", "Ag", "Ag", "Ag", "Ag", "Ag", "Ag"], "cell": [[5.812418, 0.0, 0.0], [2.906209, 5.033701, 0.0], [-1.453104, 0.83895, 14.237458]], "positions": [[-0.000582, 0.000336, -0.00873], [1.450677, 2.518252, -0.00548], [2.905747, -0.002325, -0.000188], [4.361096, 2.518413, -0.000188], [1.450122, 0.838655, 2.36346], [2.904973, 3.358532, 2.36346], [4.360077, 0.83851, 2.363118], [5.813038, 3.355442, 2.376256], [2.906174, 1.677921, 4.747538], [4.359307, 4.194755, 4.747614], [5.812269, 1.677989, 4.747366], [7.265372, 4.194835, 4.747366], [4.362351, 2.516955, 7.132267], [5.813847, 5.031018, 7.132267], [1.452057, 2.517455, 7.131593], [2.905266, 5.034246, 7.118595], [5.812545, 3.355727, 9.498821], [4.362029, 0.837382, 9.498292], [2.907021, 3.358457, 9.488877], [1.45121, 0.836919, 9.488877], [1.45434, 4.191825, 11.862249], [0.003152, 1.678294, 11.862249], [4.35833, 4.195319, 11.860189], [2.903429, 1.679505, 11.858707]]}}], "run_times": ["r²SCAN equation of state in the DFT code (1 atoms): 14 s on 16 vCPUs (Intel Xeon).", "vibrations with the learned potential PET-OMat (108 atoms): 63 s on 16 vCPUs (Intel Xeon).", "search for sites, and vibrations, with the learned potential PET-OMat (108 atoms): 69 s on 16 vCPUs (Intel Xeon).", "r²SCAN relaxation, 3 runs (24 to 108 atoms): 33 to 177 s each on 16 vCPUs (AMD EPYC, Intel Xeon).", "r²SCAN relaxation, 5 runs (24 to 108 atoms): 87 to 327 s each on 60 vCPUs (AMD EPYC).", "search for states of lower symmetry with the learned potential PET-OMat (24 atoms): 18 s on 16 vCPUs (AMD EPYC)."]}